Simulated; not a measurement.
{"material": "amorphous SiO₂/largely crystalline HfO₂ with an oxide layer of 75% Ce and 25% V", "family": "dipole layers between amorphous silica and largely crystalline hafnia", "design": {"dopant": "V", "codopant": "Ce", "share": 75}, "added_cations_1e14_per_cm2": {"Ce": 5.44, "V": 1.81}, "method": "Learned potentials made this structure. NEP89 quenched the two films, and PET-MAD relaxed them, and then, with every mass set to 25 u, melted the middle of the stack at 5000 K, held it at 3200 K for 4.5 ps, cooled it to 1400 K in 9 ps and then to 100 K, and relaxed it. r²SCAN at 500 eV (PAW, Γ point, dipole correction) then relaxed it for up to 12 steps, towards 0.12 eV/Å. Atoms tagged 0 stayed where the potentials put them, and those tagged 2 moved as one body. The undoped stacks' and crystalline oxides' values were calculated beforehand in the DFT code, with the same PAW files. A threshold shift is the vacuum step of a blank, which is the same stack with a layer of HfO₂, less this stack's.", "check_against_measurements": "This method missed its check: for six elements, differences between mean shifts were 0.32 V off, where 0.25 was allowed and predicting no change gives 0.44. That supports a large change's direction, and not its size. The other quantities are unchecked. No measured shift was compared for Ce. No measured shift was compared for V.", "limits": "There is no silicon channel, gate metal or fixed charge, and the layer was put at the interface by hand. The potentials have no explicit long-range electrostatics. PET-MAD's energies favour large dipoles more than r²SCAN's do, so it probably exaggerates differences between layers. The slab's free faces can set its gap. The melt's height is fixed by an assumed volume for each oxide, which the added thickness mostly repeats.", "note": "This is one small glass. Its step scatters from glass to glass by 0.6 to 1.2 V, depending on the layer, so only the mean of many is a prediction. A state's shares are as the DFT code divides it among the atoms, and another division would give other shares.", "zero_of_the_shifts": "The blank only adds HfO₂ to HfO₂, which should shift nothing, yet its vacuum step lies 0.26 ± 0.05 V from that of the stack with no layer, for an unknown cause. So the zero of these shifts is unsure by about that much, and those from the blank were mostly more negative than the measured ones.", "threshold_shift_of_all_cells_V": {"mean": -0.461, "standard_error": 0.061, "cells": 122, "mean_from_the_stack_with_no_layer": -0.198}, "r2SCAN": {"vacuum_step_hafnia_less_silica_eV": -0.943, "slab_gap_eV": 1.566, "highest_filled_state_shares": {"O": 0.93, "Si": 0.0, "Hf": 0.04, "Ce": 0.02, "V": 0.0}, "lowest_empty_state_shares": {"O": 0.04, "Si": 0.0, "Hf": 0.0, "Ce": 0.96, "V": 0.0}, "threshold_shift_V": -0.485, "largest_force_left_eV_per_angstrom": 0.106, "dopants": {"Ce": {"effective_coordination_number": 5.29, "oxygen_bond_angstrom": 2.246, "share_of_its_oxygens_on_Si": 0.43, "share_of_its_oxygens_on_Hf": 0.6}, "V": {"effective_coordination_number": 3.76, "oxygen_bond_angstrom": 1.708, "share_of_its_oxygens_on_Si": 0.12, "share_of_its_oxygens_on_Hf": 0.75}}, "Si_O_Si_bridges": 41, "oxygens_on_one_Si": 15, "O_O_bonds": 0}, "structure_from_the_learned_potentials": {"cell_angstrom": [10.5, 10.5, 30.0], "elements": "O Si Si Si O O O Si O O O Si Si O Si O Si Si Si O Si O O Si O O O Si Si O O O O O Si O O Si O O Si O O O O Si O O Si O O O O Si O Si O O O Si Si O O Si O O O O O O O O O O O O O O O Hf O O O Hf O O O Hf O O Hf O Hf O O O O Hf O O O Hf O O Hf O O Hf Hf Hf O O O Hf O Hf O O O O O Hf Hf Hf Hf O O O Hf Hf O O Hf O O O Hf Hf Hf O Hf O O O Ce O O O O O O O Ce Ce O O O O O Ce V O O V Ce O Ce O O", "tags": "0011110000011011100100011010011000111010011111001101010011111000110111101221211111121212122121112112222112212112212122121212211112221222112122211111111111111111111111111", "positions_angstrom": [[3.377, 3.662, 6.058], [4.443, 4.417, 7.042], [6.832, 6.14, 9.244], [1.817, 1.114, 14.255], [10.036, 5.81, 11.574], [2.645, 4.267, 13.647], [4.053, 10.207, 8.507], [3.452, 9.07, 7.504], [10.32, 10.194, 5.872], [0.429, 7.787, 7.155], [9.6, 4.135, 7.37], [4.08, 0.182, 12.642], [4.875, 0.466, 9.724], [0.727, 4.237, 5.414], [9.516, 2.657, 13.899], [5.128, 2.084, 9.768], [0.942, 6.625, 11.428], [1.226, 7.245, 8.504], [0.24, 4.218, 8.488], [0.2, 7.821, 15.319], [5.361, 7.169, 6.986], [0.87, 9.965, 8.327], [9.397, 2.346, 5.381], [8.536, 6.439, 11.775], [0.33, 1.381, 10.342], [4.699, 8.564, 6.6], [6.442, 10.465, 9.716], [9.644, 3.925, 5.783], [10.428, 0.563, 9.002], [3.712, 9.218, 13.27], [9.117, 10.202, 9.554], [4.219, 6.012, 6.919], [7.773, 5.666, 8.014], [6.551, 6.678, 5.994], [4.889, 3.693, 9.942], [4.366, 6.109, 12.904], [10.134, 3.808, 9.887], [0.819, 9.331, 6.827], [6.093, 4.816, 9.871], [2.749, 7.837, 8.342], [1.814, 3.294, 6.261], [8.873, 7.892, 12.378], [9.215, 9.651, 14.252], [8.405, 6.508, 15.336], [8.256, 2.004, 10.35], [2.906, 3.809, 15.207], [6.019, 4.172, 6.65], [0.948, 5.666, 8.6], [7.846, 0.406, 10.363], [4.023, 0.045, 11.017], [9.992, 1.498, 7.748], [1.17, 7.705, 12.624], [1.41, 1.772, 5.851], [3.363, 4.972, 12.348], [2.364, 9.515, 6.376], [7.235, 5.285, 6.504], [8.04, 10.416, 11.882], [4.102, 3.92, 11.333], [0.811, 7.632, 10.078], [9.726, 2.567, 10.8], [8.544, 4.977, 15.872], [4.112, 3.984, 8.567], [5.928, 7.349, 8.514], [10.37, 1.303, 6.167], [7.801, 6.749, 10.352], [8.758, 8.962, 16.812], [1.483, 3.366, 7.859], [8.235, 1.745, 14.012], [3.075, 1.323, 13.187], [5.811, 3.446, 19.249], [2.176, 5.596, 11.398], [8.346, 4.826, 5.388], [6.284, 7.94, 18.291], [3.439, 5.38, 22.802], [10.438, 0.129, 22.798], [8.604, 1.256, 21.012], [6.937, 7.908, 22.611], [2.529, 8.23, 16.821], [1.535, 1.717, 20.953], [3.48, 9.054, 20.745], [4.561, 7.307, 15.475], [5.651, 9.171, 20.693], [6.93, 8.477, 14.323], [10.438, 3.906, 24.187], [0.468, 4.112, 19.328], [8.687, 2.613, 24.559], [7.321, 5.66, 19.112], [1.688, 1.243, 23.081], [4.424, 4.138, 15.587], [5.187, 7.865, 24.567], [3.439, 3.905, 24.184], [3.427, 7.788, 19.255], [5.19, 1.242, 23.081], [2.529, 2.218, 15.428], [1.554, 6.617, 21.0], [0.185, 0.626, 16.87], [3.437, 2.654, 22.598], [10.168, 2.562, 20.466], [5.193, 1.357, 20.969], [1.692, 5.053, 24.618], [3.438, 0.127, 22.795], [8.688, 6.498, 23.098], [1.687, 2.612, 24.552], [3.241, 4.076, 19.952], [5.456, 4.137, 17.323], [8.688, 10.309, 24.615], [10.439, 5.382, 22.806], [6.933, 7.606, 20.112], [10.437, 9.162, 24.194], [6.867, 0.274, 20.479], [5.587, 6.222, 20.962], [5.188, 2.611, 24.553], [10.431, 2.658, 22.6], [9.359, 5.423, 19.199], [5.189, 5.052, 24.617], [0.102, 8.169, 20.482], [10.429, 7.909, 22.612], [8.685, 7.866, 24.573], [8.353, 9.252, 19.957], [6.937, 2.656, 22.599], [5.034, 2.072, 17.252], [8.688, 1.246, 23.084], [6.673, 4.466, 20.616], [5.19, 6.494, 23.095], [6.94, 3.905, 24.186], [7.037, 0.518, 18.478], [1.604, 9.284, 21.153], [4.598, 9.865, 17.139], [9.247, 10.412, 18.175], [3.438, 9.161, 24.19], [6.94, 5.381, 22.803], [1.689, 10.308, 24.612], [3.301, 2.088, 20.134], [5.187, 10.308, 24.613], [1.685, 7.866, 24.565], [8.69, 5.054, 24.619], [4.533, 7.697, 17.458], [7.27, 10.489, 13.848], [6.938, 9.16, 24.193], [8.681, 4.021, 20.62], [1.688, 6.495, 23.095], [6.939, 0.128, 22.798], [3.436, 7.906, 22.61], [8.826, 6.792, 20.861], [0.591, 2.841, 17.056], [0.332, 9.575, 18.939], [9.362, 4.753, 17.252], [2.172, 2.019, 18.282], [6.713, 0.491, 15.797], [0.96, 0.17, 13.046], [9.845, 2.964, 12.33], [7.51, 5.646, 12.722], [10.218, 9.445, 12.137], [2.144, 10.277, 17.56], [3.398, 0.117, 19.483], [9.306, 4.009, 14.806], [5.585, 0.551, 13.044], [6.978, 4.625, 16.121], [0.387, 2.048, 14.534], [6.133, 6.543, 14.167], [5.797, 0.584, 17.162], [2.11, 10.278, 15.233], [1.866, 4.476, 16.307], [9.121, 8.252, 15.31], [2.318, 5.703, 19.201], [4.347, 5.697, 17.866], [2.527, 8.166, 14.595], [9.581, 1.89, 18.675], [0.193, 6.861, 18.889]]}, "structure_after_r2SCAN": {"cell_angstrom": [10.5, 10.5, 30.0], "elements": "O Si Si Si O O O Si O O O Si Si O Si O Si Si Si O Si O O Si O O O Si Si O O O O O Si O O Si O O Si O O O O Si O O Si O O O O Si O Si O O O Si Si O O Si O O O O O O O O O O O O O O O Hf O O O Hf O O O Hf O O Hf O Hf O O O O Hf O O O Hf O O Hf O O Hf Hf Hf O O O Hf O Hf O O O O O Hf Hf Hf Hf O O O Hf Hf O O Hf O O O Hf Hf Hf O Hf O O O Ce O O O O O O O Ce Ce O O O O O Ce V O O V Ce O Ce O O", "tags": "0011110000011011100100011010011000111010011111001101010011111000110111101221211111121212122121112112222112212112212122121212211112221222112122211111111111111111111111111", "positions_angstrom": [[3.377, 3.662, 6.058], [4.443, 4.417, 7.042], [6.847, 6.158, 9.246], [1.855, 1.144, 14.252], [10.057, 5.812, 11.538], [2.657, 4.316, 13.619], [4.053, 10.207, 8.507], [3.452, 9.07, 7.504], [10.32, 10.194, 5.872], [0.429, 7.787, 7.155], [9.6, 4.135, 7.37], [4.098, 0.247, 12.609], [4.885, 0.488, 9.702], [0.727, 4.237, 5.414], [9.541, 2.673, 13.874], [5.175, 2.101, 9.737], [0.964, 6.621, 11.403], [1.226, 7.245, 8.504], [0.24, 4.218, 8.488], [0.216, 7.906, 15.228], [5.361, 7.169, 6.986], [0.87, 9.965, 8.327], [9.397, 2.346, 5.381], [8.563, 6.441, 11.777], [0.334, 1.364, 10.352], [4.699, 8.564, 6.6], [6.442, 10.459, 9.713], [9.644, 3.925, 5.783], [10.428, 0.563, 9.002], [3.757, 9.277, 13.226], [9.116, 10.196, 9.528], [4.219, 6.012, 6.919], [7.773, 5.666, 8.014], [6.551, 6.678, 5.994], [4.911, 3.702, 9.931], [4.379, 6.134, 12.853], [10.133, 3.792, 9.878], [0.819, 9.331, 6.827], [6.102, 4.835, 9.868], [2.749, 7.837, 8.342], [1.814, 3.294, 6.261], [8.922, 7.856, 12.455], [9.233, 9.736, 14.199], [8.456, 6.54, 15.274], [8.261, 1.986, 10.36], [2.923, 3.866, 15.177], [6.019, 4.172, 6.65], [0.948, 5.666, 8.6], [7.852, 0.388, 10.351], [4.006, 0.112, 10.989], [9.992, 1.498, 7.748], [1.214, 7.688, 12.598], [1.41, 1.772, 5.851], [3.381, 4.991, 12.309], [2.364, 9.515, 6.376], [7.235, 5.285, 6.504], [8.063, 10.37, 11.855], [4.123, 3.914, 11.325], [0.808, 7.643, 10.069], [9.729, 2.557, 10.794], [8.572, 5.02, 15.824], [4.112, 3.984, 8.567], [5.928, 7.349, 8.514], [10.37, 1.303, 6.167], [7.818, 6.778, 10.358], [8.778, 9.004, 16.737], [1.483, 3.366, 7.859], [8.252, 1.774, 13.973], [3.076, 1.378, 13.151], [5.764, 3.519, 19.226], [2.196, 5.592, 11.345], [8.346, 4.826, 5.388], [6.328, 7.981, 18.211], [3.47, 5.456, 22.738], [10.469, 0.205, 22.735], [8.644, 1.309, 20.95], [6.968, 7.983, 22.548], [2.557, 8.253, 16.766], [1.567, 1.785, 20.888], [3.514, 9.116, 20.694], [4.605, 7.374, 15.415], [5.68, 9.222, 20.618], [6.986, 8.518, 14.292], [10.47, 3.982, 24.124], [0.478, 4.156, 19.248], [8.718, 2.688, 24.495], [7.332, 5.695, 19.05], [1.719, 1.318, 23.018], [4.44, 4.208, 15.559], [5.218, 7.94, 24.504], [3.47, 3.98, 24.121], [3.442, 7.875, 19.185], [5.221, 1.317, 23.018], [2.55, 2.282, 15.394], [1.579, 6.675, 20.926], [0.217, 0.656, 16.823], [3.468, 2.729, 22.535], [10.194, 2.616, 20.404], [5.232, 1.419, 20.905], [1.723, 5.128, 24.555], [3.469, 0.202, 22.732], [8.719, 6.574, 23.035], [1.718, 2.688, 24.489], [3.209, 4.154, 19.905], [5.488, 4.202, 17.289], [8.72, 10.384, 24.552], [10.47, 5.458, 22.742], [6.96, 7.665, 20.043], [10.468, 9.237, 24.131], [6.899, 0.33, 20.439], [5.615, 6.288, 20.902], [5.219, 2.687, 24.49], [10.462, 2.733, 22.537], [9.371, 5.463, 19.152], [5.22, 5.127, 24.554], [0.127, 8.218, 20.426], [10.46, 7.984, 22.549], [8.716, 7.941, 24.51], [8.372, 9.304, 19.891], [6.968, 2.731, 22.536], [5.086, 2.136, 17.176], [8.719, 1.321, 23.021], [6.685, 4.525, 20.572], [5.221, 6.569, 23.032], [6.971, 3.98, 24.123], [7.061, 0.586, 18.428], [1.633, 9.332, 21.071], [4.62, 9.922, 17.129], [9.26, 10.447, 18.107], [3.469, 9.236, 24.127], [6.971, 5.456, 22.74], [1.72, 10.383, 24.549], [3.332, 2.168, 20.073], [5.218, 10.383, 24.55], [1.716, 7.941, 24.502], [8.721, 5.129, 24.556], [4.567, 7.757, 17.411], [7.277, 10.526, 13.802], [6.969, 9.235, 24.13], [8.697, 4.063, 20.559], [1.719, 6.57, 23.032], [6.97, 0.203, 22.735], [3.467, 7.981, 22.547], [8.848, 6.842, 20.8], [0.594, 2.892, 17.009], [0.338, 9.611, 18.879], [9.38, 4.793, 17.206], [2.201, 2.088, 18.224], [6.744, 0.504, 15.755], [1.02, 0.096, 13.102], [9.874, 2.98, 12.312], [7.532, 5.623, 12.699], [10.261, 9.439, 12.115], [2.15, 10.306, 17.558], [3.416, 0.191, 19.449], [9.339, 4.02, 14.788], [5.605, 0.629, 12.992], [7.002, 4.674, 16.07], [0.412, 2.055, 14.493], [6.156, 6.569, 14.121], [5.828, 0.634, 17.121], [2.206, 10.337, 15.246], [1.883, 4.54, 16.271], [9.125, 8.311, 15.22], [2.319, 5.778, 19.095], [4.366, 5.76, 17.817], [2.561, 8.221, 14.558], [9.614, 1.93, 18.609], [0.202, 6.905, 18.827]]}, "run_times": ["melt and quench of 2 cells with the learned potential PET-MAD, 64 runs (169 atoms): 2,076 to 7,426 s each on 4 vCPUs (AMD EPYC, Intel Xeon).", "r²SCAN relaxation, 126 runs (169 atoms): 527 to 4,284 s each on 16 vCPUs (AMD EPYC, Intel Xeon).", "HSE06 single point, 4 runs (169 atoms): 1,064 to 1,341 s each on 16 vCPUs (AMD EPYC, Intel Xeon).", "r²SCAN relaxation, with no result as it passed its time limit: 21,604 s on 16 vCPUs (Intel Xeon)."]}